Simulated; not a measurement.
{"formula": "LaNiCuSi2", "space_group": "I-4m2", "property": "optical response and colour of a metal", "method": {"name": "r²SCAN", "program": "dft", "known_error": "In our tests on 21 metals, its reflectance near 633 nm missed the measured one by 4 percentage points in the median, but by 19 to 28 in copper, TiN and AuAl₂, and in an earlier test by 38 in VN."}, "notes": ["The spectrum is that of independent particles, without local fields or spin–orbit coupling. The free electrons' damping isn't calculated, but taken as 0.1 eV. The transitions between bands are smeared by 0.1 eV, and their lifetimes, which would smooth peaks and dips, are left out.", "A reflectance is a flat surface's at normal incidence, and the colour is that of its mirror reflection in daylight. They and ε are means over polarisations. The film is free-standing and has that mean ε, and the sunlight is AM1.5G. The sphere is far smaller than the wavelength, and a value for a range is a mean over photon energy. The dip is the lowest clear local minimum from 390 to 750 nm, and its place is only rough.", "r²SCAN puts the filled d bands of Cu too high, so any transitions from them begin too low, in a true metal by some tenths of an eV. r²SCAN misplaces the f levels of La, so the transitions from or to them are unreliable.", "The lowest plasmon is taken as the first energy at which ε₁ rises through zero with an ε₂ under 2, or under 5 if that zero is sharp. The strongest peak of energy loss can lie far higher. Over 8 eV ε₁ often grazes zero, so the plasmon can be many eV wide, and another zero could have counted. Its energy hasn't been tested against measurement."], "caution": "The crystal's structure or ground state is in some doubt; see the notes after the results.", "structure": {"cell": {"a": 4.137, "c": 9.704}, "sites": [["La", "2a", 0, 0, 0], ["Ni", "2c", 0, 0.5, 0.25], ["Cu", "2d", 0, 0.5, 0.75], ["Si", "4e", 0, 0, 0.371]], "relaxed_in": "r²SCAN", "starting_structure": "a calculated one from the Materials Project"}, "values": {"unscreened_plasma_energy_of_free_electrons_eV": 5.16, "least_unscreened_plasma_energy_over_polarisations_eV": 4.77, "polarisation_of_plasmon_and_onset": "along c", "lowest_plasmon_eV": 15.06, "interband_onset_eV": null, "reflectance_percent": {"450 nm": 44, "550 nm": 41, "633 nm": 41, "650 nm": 42}, "permittivity_at_633_nm": {"ε1": 2.9, "ε2": 12}, "dip_in_reflectance": {"wavelength_nm": 520, "reflectance_percent": 41}, "interband_ε2": {"0.5 eV": 31, "0.75 eV": 27, "1 eV": 14, "1.25 eV": 12, "1.5 eV": 13, "2 eV": 12, "3 eV": 14, "5 eV": 11}, "colour_CIELAB": {"L*": 70, "a*": 2, "b*": -4, "C*": 4}, "sunlight_absorbed_by_an_opaque_piece_percent": 47, "daylight_through_a_10_nm_film_percent": 35, "width_of_hyperbolic_range_eV": 0.0, "absorption_of_a_small_sphere_in_water_um2_per_um3": {"400 to 700 nm": 16, "700 to 1350 nm": 9.3}, "mean_interband_ε2_from_800_to_2500_nm": 19}, "ground_state": {"method": "r²SCAN", "program": "dft", "energy_above_hull_meV_per_atom": 15, "magnetic_order": "none"}, "notes_on_the_results": {"notes": ["The free electrons' plasma energy is 5.16 eV (4.8 across c and 5.9 along c). The plasmon is given for light polarised along c, where the crystal conducts best. That polarisation's ε₁ first rises through zero at 1.72 eV, but with an ε₂ of 8.8 that is too damped to count as a plasmon. The lowest zero that is sharp, or has little loss, is the plasmon at 15.06 eV.", "Up to 8 eV, the mean ε₂ of the transitions between bands has local peaks of 15 at 2.9 eV and 11 at 4.9 eV. For light polarised along c, the ε₂ of the transitions between bands is already over 1 at 0.3 eV, the lowest energy that is looked at, so no onset is given. A clear window, in which it stays under 1 just above the plasmon, is looked for only where the plasmon lies under 5 eV.", "At 633 nm, depending on the polarisation, it reflects 42% across c and 40% along c, a contrast of 2 points.", "Between 0.5 and 5 eV, a small sphere of it in water absorbs with its most prominent peak at 3.49 eV, where its cross-section for each volume is 37 μm² per μm³ and ε is 0.42 + 7.6i for the polarisation that absorbs most. The sphere's plasmon needs ε₁ near −3.5 and a small ε₂.", "From 1.38 eV to 1.71 eV, ε₁ is negative for one polarisation and positive for another, and that is the widest of several such stretches. But to count as hyperbolic it has to be larger in size than ε₂ in both, and no such range is 0.05 eV wide. Within that stretch it comes nearest at 1.69 eV, where ε is 0.74 + 14i across c and −0.53 + 8.6i along c.", "The remaining notes are on the crystal's structure and ground state.", "The crystal lies 15 meV per atom above another structure of this formula, one built by analogy with a form of LaNiCuSn₂, in space group P4/nmm."]}, "run_times": {"this_property": ["r²SCAN single point with independent-particle optics (5 atoms, 864 k-points, 72 bands, k·p interpolation between the k-points): 64 s on 4 vCPUs (AMD EPYC)."]}}